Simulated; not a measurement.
{"series": "CH₃ on the dangling bonds in a stack of SiO₂ on Si(001)", "what_changes": "the site", "about": "These values are gathered from the members' own records, and the series may have further members that aren't given here. A pair of members is compared in the methods that have both. The methods disagree on it if two put it in opposite orders, each by more than any stated margin, and it's otherwise too close to tell if one is within that margin. Signs are counted likewise. A percentage is null where the mean size is within the margin. Agreement between methods doesn't show that they're right.", "quantities": [{"quantity": "the binding energy against the free atoms or radicals, in eV, with the Fermi level at mid-gap in Si", "methods_and_checks": ["Plane-wave PAW DFT, with waves that fade out about a cutoff of 510 eV and end at 561, the one k-point (¼, ¼, ¼) and 0.01 eV of Gaussian smearing. The meta-GGA r²SCAN and the screened hybrid HSE06 each relaxed all the atoms, at a fixed lattice. The learned potential PET-MAD proposed the forms. Each defect is in its lowest held charge, and a group such as OH is whole unless a note says otherwise. A layer's band edges are calculated apart, in the same functional on a k-mesh, and lined up by the potential at its inner atoms. They are the bulk material's, and lack a thin layer's confinement, though a monolayer's are those of the lone sheet. A crystal's have r²SCAN's shift from spin–orbit coupling, which nothing else has, and a glass's lie in the tails of its bands. Against 10 measured activation energies of H₂'s reaction with dangling bonds and of the H's loss, with zero-point terms, HSE06 was 0.35 eV off on average (16% of their size). That missed our marks, but beat predicting no change between like cases. The others' mean misses were: HISS 0.36 eV (17%), r²SCAN 0.39 eV (18%). At the Si and Ge of a channel, its barriers counted from H₂ in the gas were on average 0.33 eV too low (21%), and its energies to free an H atom 0.48 eV too high (18%). Some of the measured barriers count from H₂ dissolved in the oxide, which could move that first error by 0.1 eV (6%) either way. Those are all in Si, SiGe, SiC or SiO₂, and no other material's, passivant's or step's energy was checked. r²SCAN's anharmonic X–H stretches were on average 2.6% from 12 measured ones, some of them on free surfaces. That failed our check, as it did no better between like cases than predicting no change. Against 10 measured levels of dangling bonds at Si and SiC under SiO₂, HSE06 was 0.58 eV off on average (28% of the gap). That failed our check, as it did no better between like cases than predicting no change. On Si its +1/0 levels were on average 0.31 eV too low (28%), and its 0/−1 levels 0.13 eV too high (12%). On SiC those of a C adatom over a second-layer C, which may not be the measured centre, were 2.01 eV too high (62%). Against 46 measured levels of main-group defects in bulk crystals, placed in the middle of such stacks' channels, HSE06 gave a value for 43, and was 0.13 eV off on average (7% of the gap). That missed our marks, but beat predicting no change between like cases. Against 24 measured levels of transition metals placed likewise, HSE06 was 0.18 eV off on average (13% of the gap). That passed our check. Against 9 measured levels in insulators, which are less surely assigned, HSE06 gave a value for 7, and was 0.54 eV off on average (8% of the insulator's calculated gap), mostly too low. That missed our marks, but beat predicting no change between like cases. Against 36 measured valence offsets at insulators, HSE06 was 0.73 eV off on average (36% of their size), mostly too low. That missed our marks, but beat predicting no change between like cases. HSE06's isotropic hyperfine couplings were a median of 22% from 9 measured ones. That missed our marks, but beat predicting no change between like cases. For SiO₂ on Si(001), the HSE06 barrier for holes from Si into amorphous SiO₂, as a mean over its interfaces, is 0.74 eV (17%) under the median of 4 laboratories' measurements. For SiO₂ on Si(001), the HSE06 barrier for electrons from the valence edge of Si into amorphous SiO₂, as a mean over its interfaces, is 0.49 eV (12%) under the median of 2 laboratories' measurements."], "members": [{"member": "a dangling bond on O, backed by one Si, at H141, 3.7 Å into the amorphous SiO₂ from interface 1, Si(001) under SiO₂", "note": "At mid-gap HSE06 has the charge −1 when bare, and 0 with the passivant. The stack was built round an H atom at this site, so a larger passivant may have less room than one that was there as the insulator grew.", "HSE06": 2.55, "HISS": 2.7, "r²SCAN": 2.35}, {"member": "a dangling bond on Si, backed by three O, at H139, 3.1 Å into the amorphous SiO₂ from interface 1, Si(001) under SiO₂", "note": "The stack was built round an H atom at this site, so a larger passivant may have less room than one that was there as the insulator grew.", "HSE06": 4.21, "HISS": 4.25, "r²SCAN": 4.17}, {"member": "a dangling bond on Si, backed by three Si (a model of the Pb1 centre), at H136, 0.7 Å into the Si from interface 2, Si(001) under SiO₂", "note": "The stack was built round an H atom at this site, so a larger passivant may have less room than one that was there as the insulator grew.", "HSE06": 2.83, "HISS": 2.9, "r²SCAN": 2.82}], "agreement": {"margin": 0.05, "all methods": {"on_each_member's_sign": {"agree": 3, "disagree": 0}, "on_each_pair's_order": {"agree": 3, "disagree": 0}}, "HISS against HSE06": {"on_each_member's_sign": {"agree": 3, "disagree": 0}, "on_each_pair's_order": {"agree": 3, "disagree": 0}, "mean_difference": 0.0867, "mean_absolute_difference_as_percent_of_the_mean_size": 2.7, "mean_absolute_difference_in_changes_between_members_as_percent_of_their_mean_size": 6.6}, "r²SCAN against HSE06": {"on_each_member's_sign": {"agree": 3, "disagree": 0}, "on_each_pair's_order": {"agree": 3, "disagree": 0}, "mean_difference": -0.0833, "mean_absolute_difference_as_percent_of_the_mean_size": 2.6, "mean_absolute_difference_in_changes_between_members_as_percent_of_their_mean_size": 11.4}}}, {"quantity": "the energy that passivation takes up, in eV, with atoms exchanged with their elements and the Fermi level at mid-gap in Si", "methods_and_checks": ["Plane-wave PAW DFT, with waves that fade out about a cutoff of 510 eV and end at 561, the one k-point (¼, ¼, ¼) and 0.01 eV of Gaussian smearing. The meta-GGA r²SCAN and the screened hybrid HSE06 each relaxed all the atoms, at a fixed lattice. The learned potential PET-MAD proposed the forms. Each defect is in its lowest held charge, and a group such as OH is whole unless a note says otherwise. A layer's band edges are calculated apart, in the same functional on a k-mesh, and lined up by the potential at its inner atoms. They are the bulk material's, and lack a thin layer's confinement, though a monolayer's are those of the lone sheet. A crystal's have r²SCAN's shift from spin–orbit coupling, which nothing else has, and a glass's lie in the tails of its bands. Against 10 measured activation energies of H₂'s reaction with dangling bonds and of the H's loss, with zero-point terms, HSE06 was 0.35 eV off on average (16% of their size). That missed our marks, but beat predicting no change between like cases. The others' mean misses were: HISS 0.36 eV (17%), r²SCAN 0.39 eV (18%). At the Si and Ge of a channel, its barriers counted from H₂ in the gas were on average 0.33 eV too low (21%), and its energies to free an H atom 0.48 eV too high (18%). Some of the measured barriers count from H₂ dissolved in the oxide, which could move that first error by 0.1 eV (6%) either way. Those are all in Si, SiGe, SiC or SiO₂, and no other material's, passivant's or step's energy was checked. r²SCAN's anharmonic X–H stretches were on average 2.6% from 12 measured ones, some of them on free surfaces. That failed our check, as it did no better between like cases than predicting no change. Against 10 measured levels of dangling bonds at Si and SiC under SiO₂, HSE06 was 0.58 eV off on average (28% of the gap). That failed our check, as it did no better between like cases than predicting no change. On Si its +1/0 levels were on average 0.31 eV too low (28%), and its 0/−1 levels 0.13 eV too high (12%). On SiC those of a C adatom over a second-layer C, which may not be the measured centre, were 2.01 eV too high (62%). Against 46 measured levels of main-group defects in bulk crystals, placed in the middle of such stacks' channels, HSE06 gave a value for 43, and was 0.13 eV off on average (7% of the gap). That missed our marks, but beat predicting no change between like cases. Against 24 measured levels of transition metals placed likewise, HSE06 was 0.18 eV off on average (13% of the gap). That passed our check. Against 9 measured levels in insulators, which are less surely assigned, HSE06 gave a value for 7, and was 0.54 eV off on average (8% of the insulator's calculated gap), mostly too low. That missed our marks, but beat predicting no change between like cases. Against 36 measured valence offsets at insulators, HSE06 was 0.73 eV off on average (36% of their size), mostly too low. That missed our marks, but beat predicting no change between like cases. HSE06's isotropic hyperfine couplings were a median of 22% from 9 measured ones. That missed our marks, but beat predicting no change between like cases. For SiO₂ on Si(001), the HSE06 barrier for holes from Si into amorphous SiO₂, as a mean over its interfaces, is 0.74 eV (17%) under the median of 4 laboratories' measurements. For SiO₂ on Si(001), the HSE06 barrier for electrons from the valence edge of Si into amorphous SiO₂, as a mean over its interfaces, is 0.49 eV (12%) under the median of 2 laboratories' measurements."], "members": [{"member": "a dangling bond on O, backed by one Si, at H141, 3.7 Å into the amorphous SiO₂ from interface 1, Si(001) under SiO₂", "note": "At mid-gap HSE06 has the charge −1 when bare, and 0 with the passivant. The stack was built round an H atom at this site, so a larger passivant may have less room than one that was there as the insulator grew.", "HSE06": -1.44, "HISS": -1.71, "r²SCAN": -1.25}, {"member": "a dangling bond on Si, backed by three O, at H139, 3.1 Å into the amorphous SiO₂ from interface 1, Si(001) under SiO₂", "note": "The stack was built round an H atom at this site, so a larger passivant may have less room than one that was there as the insulator grew.", "HSE06": -3.1, "HISS": -3.26, "r²SCAN": -3.07}, {"member": "a dangling bond on Si, backed by three Si (a model of the Pb1 centre), at H136, 0.7 Å into the Si from interface 2, Si(001) under SiO₂", "note": "The stack was built round an H atom at this site, so a larger passivant may have less room than one that was there as the insulator grew.", "HSE06": -1.72, "HISS": -1.9, "r²SCAN": -1.72}], "agreement": {"margin": 0.05, "all methods": {"on_each_member's_sign": {"agree": 3, "disagree": 0}, "on_each_pair's_order": {"agree": 3, "disagree": 0}}, "HISS against HSE06": {"on_each_member's_sign": {"agree": 3, "disagree": 0}, "on_each_pair's_order": {"agree": 3, "disagree": 0}, "mean_difference": -0.203, "mean_absolute_difference_as_percent_of_the_mean_size": 9.7, "mean_absolute_difference_in_changes_between_members_as_percent_of_their_mean_size": 6.6}, "r²SCAN against HSE06": {"on_each_member's_sign": {"agree": 3, "disagree": 0}, "on_each_pair's_order": {"agree": 3, "disagree": 0}, "mean_difference": 0.0733, "mean_absolute_difference_as_percent_of_the_mean_size": 3.5, "mean_absolute_difference_in_changes_between_members_as_percent_of_their_mean_size": 11.4}}}]}